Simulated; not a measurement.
{"formula": "Nb2O2(Se2O5)(SeO3)2", "space_group": "Pc", "property": "vacancy", "of": {"defect": "Se vacancy", "site": ["Se", "2a", 0.6739, 0.0709, 0.7794], "charge": 0}, "method": {"name": "r²SCAN supercell, relaxed in a fixed cell", "program": "dft", "known_error": "In 25 pure metals the vacancy's energy was 0.3 eV from the measured one on average and up to 1.1 eV off, and five vacancies other than O's in compounds with a gap were 0.2 to 1.1 eV too low; no alloy or metallic compound was checked, and of magnetic compounds only two oxides, whose O vacancies were 0.3 and 0.9 eV too high."}, "notes": ["It is in a supercell of 76 atoms that repeats every 10.1 Å.", "In the compound the chemical potential of Se is at most its element's, and wherever it is lower, the vacancy costs less by as much.", "Only the neutral defect was calculated, though in a crystal with a gap a charged one may cost less.", "An element's sites are numbered in the order in which the structure lists them.", "The remaining notes are on the crystal's structure and ground state.", "The gap in r²SCAN is typically 20 to 30% too narrow, by our tests."], "caution": "Some of these results are doubtful; see the notes after them.", "values": {"formation_energy_with_its_atom_put_in_its_element_eV": 3.4, "the_same_with_no_atom_moved_eV": 8.08, "element_as": "trigonal Se (space group P3_121)", "change_of_net_moment_muB": 2.0}, "structure": {"cell": {"a": 11.461, "b": 6.724, "c": 7.59, "beta": 108.95}, "sites": [["Nb", "2a", 0, 0.0043, 0], ["Nb", "2a", 0.3496, 0.4932, 0.8893], ["Se", "2a", 0.0126, 0.4442, 0.7393], ["Se", "2a", 0.336, 0.0567, 0.1524], ["Se", "2a", 0.6613, 0.4824, 0.4333], ["Se", "2a", 0.6739, 0.0709, 0.7794], ["O", "2a", 0.0034, 0.0781, 0.2282], ["O", "2a", 0.011, 0.2871, 0.5592], ["O", "2a", 0.168, 0.4784, 0.8323], ["O", "2a", 0.1828, 0.0144, 0.0538], ["O", "2a", 0.3327, 0.2156, 0.3279], ["O", "2a", 0.3552, 0.4212, 0.6647], ["O", "2a", 0.3595, 0.2133, 0.9899], ["O", "2a", 0.5305, 0.4727, 0.5034], ["O", "2a", 0.5879, 0.0995, 0.3288], ["O", "2a", 0.6775, 0.246, 0.964], ["O", "2a", 0.7669, 0.4157, 0.626], ["O", "2a", 0.8205, 0.0212, 0.3891], ["O", "2a", 0.9921, 0.287, 0.9028]], "relaxed_in": "r²SCAN", "starting_structure": "a calculated one from the Materials Project"}, "ground_state": {"method": "r²SCAN", "program": "dft", "energy_above_hull_meV_per_atom": 0, "magnetic_order": "none"}, "notes_on_the_results": {"notes": ["Those differ slightly, which adds to the error of any difference between the runs, and can by itself fail a check.", "Of the sites that DFT relaxed, the cheapest is Se4.", "Relaxing moves the nearest atoms: 3 O by between 0.72 Å inwards and 0.11 Å outwards. That counts only the distance from the site, and the whole move is up to 1.40 Å. The distances that shorten by 0.4 Å or more, to under 3.6 Å, are 1 O–O from 2.61 to 1.21 Å, 1 O–Se from 2.74 to 1.99 Å, 1 Se–Se from 3.92 to 3.37 Å, 1 O–Se from 4.36 to 3.35 Å, 1 O–O from 3.29 to 2.85 Å, 1 O–O from 4.02 to 2.87 Å and 6 more, which may include new bonds.", "The crystal's gap in r²SCAN is 2.82 eV, and the vacancy leaves 1.0 empty states in it, about 2.4 eV above the valence band. Further empty levels lie down to about 0.1 eV under the conduction band.", "A learned potential (PET-OMat) gave DFT its first guesses. It also pushed the atoms around this vacancy to look for other minima, and the lowest that it reached in that way led DFT to a higher form. 18 further starting structures for DFT, on three of the sites, had a new bond between two of the vacancy's anions, or one anion moved into the empty site. Those gave no clearly lower form. Also relaxed: Se4 from a starting structure with an anion in the empty site, 0.02 eV higher (its largest move is O's 1.48 Å and its shortest new contact is O–O at 1.20 Å); Se3 from its first guess, 0.10 eV higher (its largest move is O's 1.29 Å and its shortest new contact is O–O at 1.21 Å); Se4 from a pushed guess, 0.43 eV higher (its largest move is O's 1.02 Å, its shortest new contact is O–O at 1.20 Å and its highest filled level lies about 0.3 eV above the valence band); Se2 from its first guess, 0.69 eV higher; Se2 from a pushed guess, 0.75 eV higher; Se1 from its first guess, 0.84 eV higher; Se4 from the undistorted crystal, 0.85 eV higher; Se3 from a starting structure with bonded anions, 0.86 eV higher; Se4 from a starting structure with bonded anions, 0.89 eV higher; Se4 from a starting structure with bonded anions, 1.03 eV higher; Se2 from the undistorted crystal, 1.46 eV higher; Se2 from a starting structure with bonded anions, 1.94 eV higher; and 4 more."]}, "run_times": {"this_property": ["The learned potential PET-OMat, relaxations of a supercell with a vacancy (75 atoms, 4 defect positions): 7.7 min on 16 vCPUs (AMD EPYC).", "r²SCAN relaxation in a fixed cell, 47 runs (9 k-points): from 28 s (76 atoms, 8 steps) to 5.8 min (75 atoms, spin-polarised, 17 steps) on 16 vCPUs, summing to 2.2 h.", "r²SCAN single point, 63 runs: from 13 s (38 atoms, 36 k-points) to 7.6 min (75 atoms, 9 k-points, spin-polarised) on 16 vCPUs, summing to 83 min.", "r²SCAN single point (38 atoms, 18 k-points): 21 s on 4 vCPUs (AMD EPYC).", "r²SCAN single point, 16 runs (75 atoms, 9 k-points, spin-polarised): 2.0 to 20 min each on 16 vCPUs, summing to 71 min.", "Together these used 78 vCPU-hours.", "Its runs, timed or not, include those on the perfect crystal, but not any shared ones behind its element's energy."]}}